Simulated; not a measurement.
{"formula": "CaZr2TeO8", "space_group": "Cmmm", "property": "refractive index and optical absorption", "method": {"name": "r²SCAN by independent particles, moved to HSE06's gap, without excitons, local fields, phonons or spin–orbit coupling", "program": "dft", "known_error": "In our tests on 54 crystals with direct gaps over 1.2 eV, it missed the refractive index measured below the gap by 3% on average, while Abbe numbers were about a quarter too high, and absorption near the edge was often only half the measured."}, "notes": ["If p, d or f levels of Te form a band edge, spin–orbit coupling mixes them, which can brighten a weak or forbidden transition, though not one that parity forbids, and can shrink the spread between polarisations.", "The onsets share the error of HSE06's gap. In our tests on 150 semiconductors to which it gave 1 to 4 eV, HSE06 missed the measured gap by 0.3 eV on average, and was up to about 1 eV too narrow in ionic ones.", "The remaining notes are on the crystal's structure and ground state.", "The gap in r²SCAN is typically 20 to 30% too narrow, by our tests."], "structure": {"cell": {"a": 6.759, "b": 6.889, "c": 6.605}, "sites": [["Ca", "2a", 0, 0, 0], ["Zr", "4l", 0, 0.5, 0.2442], ["Te", "2d", 0, 0, 0.5], ["O", "4i", 0, 0.3204, 0], ["O", "4j", 0, 0.285, 0.5], ["O", "8o", 0.195, 0, 0.2894]], "relaxed_in": "r²SCAN", "starting_structure": "a calculated one from the Alexandria database"}, "values": {"refractive_index_at_long_wavelengths": 1.96, "electronic_permittivity": 3.83, "refractive_index_at_589_nm": 1.99, "refractive_index_at_589_nm_by_polarisation": {"along a": 1.98, "along b": 1.94, "along c": 2.05}, "birefringence_at_long_wavelengths": 0.106, "birefringence_at_589_nm": 0.11, "abbe_number": 39, "onset_of_direct_absorption_at_1_per_μm_eV": 4.79, "onset_above_band_gap_eV": 0.85, "onset_of_direct_absorption_at_10_per_μm_eV": 5.61, "direct_absorption_at_589_nm_per_μm": 0, "efficiency_of_an_ideal_solar_cell_0.5_μm_thick_by_direct_absorption_percent": 0.0}, "ground_state": {"method": "r²SCAN", "program": "dft", "energy_above_hull_meV_per_atom": 63, "magnetic_order": "none"}, "notes_on_the_results": {"notes": ["Every transition is moved up by 1.11 eV, which makes the least direct gap 4.33 eV, as in HSE06. The band gap in HSE06 is 3.94 eV, and without phonons nothing is absorbed between the two.", "The transition across r²SCAN's least direct gap, at Γ, is forbidden or nearly so: its Kane energy 2|p|²/m is under 0.01 eV. The first transition at that point whose mean Kane energy is 1 eV or more lies 0.62 eV higher.", "Direct absorption that is under 1 per μm, but can still matter in a thick piece, begins at the least direct gap of 4.33 eV.", "Some polarisation reaches 1 per μm at 4.72 eV, and at 5.15 eV all of them do, a spread of 0.42 eV. By axis, it is first reached at 4.93 eV along a, 4.72 eV along b and 5.15 eV along c.", "Up to 11 eV, the mean ε₂, smoothed by 0.1 eV, has peaks of 5.2 at 7.3 eV and 6.3 at 10.5 eV."]}, "run_times": {"this_property": ["HSE06 single point (12 atoms, 64 k-points): 9 s on 16 vCPUs (AMD EPYC).", "r²SCAN single point with independent-particle optics (12 atoms, 96 k-points, 48-point k-mesh for the optics, 99 bands, k·p interpolation between the k-points): 63 s on 4 vCPUs (AMD EPYC).", "r²SCAN single point with independent-particle optics (12 atoms, 96 k-points, 1 k-point for the optics, 34 empty bands): 14 s on 4 vCPUs (AMD EPYC).", "Together these used 7.5 vCPU-minutes."]}}